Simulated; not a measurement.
{"formula": "BiSbTe3", "space_group": "P2/m", "property": "a dopant's or impurity's charge states, levels and formation energy", "of": {"defect": "interstitial F"}, "series": ["Guests between the atoms in BiSbTe3 (P2/m)", "F between the atoms in different crystals"], "results": {"r²SCAN+rVV10": {"method": {"name": "r²SCAN+rVV10 supercell at one k-point, searched from several starting structures in PBEsol, corrected for its size, and set against HSE06's band edges, with the energies of the states that are stable or nearly so from a larger supercell of 100 atoms at four k-points", "program": "VASP 6.6.1 for the supercells and the alignment of the band edges, and our DFT code for the host's permittivities, gap in HSE06 and competing phases, with our own scripts for the search, the relaxations and the size correction", "known_error": "As it's run here, against 10 measured levels of interstitials (all in Si or Ge), this method was 0.08 eV off on average, or 7% of the gap (18% at worst), where guessing mid-gap is 27% off. Any that it didn't find in the gap (2) count as at its edge. That passed our mark. For impurities of all sorts it missed our pass mark in Ge, since it lacked over a fifth of the levels and it often mistook the change from one guest to another: 29 levels were 24% of the gap off on average, and mostly too high. The tests of the method as it's run here weren't blind: the calculation, and our rules for which values count, were refined after results on those cases had been seen, though nothing was fitted to them. Formation energies were checked only for 8 interstitial 3d metals in Si, and were 0.43 eV (16%) from measured ones on average, and mostly too low.", "formation_energies": "They are VASP's, all raised by 0.07 eV, which is our DFT code's difference from it on single points at a charge of −1, each with its own elements. That is because VASP's PAW files here are lighter."}, "values": {"host_band_gap_in_HSE06_eV": 0.6, "stable_charges": [1, -1], "further_charges_may_be_stable": true, "transition_levels": [{"charges": "+1/-1", "above_valence_band_eV": 0.01, "below_conduction_band_eV": 0.59}], "formation_energy_with_fermi_level_at_valence_band_top_eV": {"+1": 1.24, "-1": 1.26}, "formation_energy_with_fermi_level_in_mid_gap_eV": 0.96, "growth_for_these_energies": {"favours_the_defect": "most", "chemical_potentials_from_elements_at_0_K_eV": {"F": -3.34}, "in_equilibrium_with": ["elemental Te", "solid Bi₂Te₃ from the Materials Project", "solid BiF₃ from the Materials Project"]}}, "bader_charges": {"method": "Bader's partition of r²SCAN+rVV10's density in our DFT code, on VASP's structures and spins, in units of e. They are usually much smaller than formal charges.", "by_the_cell's_charge": {"+1": {"guest": -0.79, "nearest_neighbours": [{"element": "Sb", "count": 1, "mean_charge": 0.97, "in_the_perfect_crystal": 0.6}, {"element": "Te", "count": 1, "mean_charge": 0.07, "in_the_perfect_crystal": -0.37}]}, "−1": {"guest": -0.83, "nearest_neighbours": [{"element": "Bi", "count": 2, "mean_charge": 0.91, "in_the_perfect_crystal": 0.77}, {"element": "Sb", "count": 1, "mean_charge": 0.75, "in_the_perfect_crystal": 0.6}, {"element": "Te", "count": 3, "mean_charge": -0.34, "in_the_perfect_crystal": -0.38}]}}}, "second_code": {"method": "Our DFT code repeated the stable states in r²SCAN+rVV10 as single points on VASP's structures and spins, with its own PAW files and its own energies of the elements. It then searched each for a lower electronic state, with the spin free and the atoms held. The structures, the band edges, any change in a larger supercell and any hydrogen-like estimate are taken from the first calculation, so those aren't checked.", "levels_above_valence_band": {"(+1/−1)": {"VASP_eV": 0.01, "dft_eV": 0.02, "difference_as_percent_of_the_gap": 2.1}}, "formation_energy_from_the_elements_in_mid_gap": {"VASP_eV": -2.45, "dft_eV": -2.38, "difference_as_percent": 2.9}, "search_by_charge": {"+1": "It found no state more than 0.05 eV lower.", "−1": "It found no state more than 0.05 eV lower."}}}, "HSE06": {"method": {"name": "HSE06 supercell at one k-point, with the atoms relaxed from where r²SCAN+rVV10 left them after a search in PBEsol, and corrected for its size, with r²SCAN+rVV10's changes of energy in a larger supercell of 100 atoms at four k-points", "program": "Our DFT code, after the semilocal runs in VASP 6.6.1, with our own scripts for the search, the relaxations and the size correction", "known_error": "As it's run here, against 9 measured levels of interstitials (all in Si or Ge), this method was 0.13 eV off on average, or 12% of the gap (28% at worst), where guessing mid-gap is 26% off. Any that it didn't find in the gap (2) count as at its edge. That missed our pass mark, since it lacked over a fifth of the levels. It gave no value for 1 more. For impurities of all sorts it missed our pass mark in Ge, since it lacked over a fifth of the levels and it often mistook the change from one guest to another: 30 levels were 24% of the gap off on average, and mostly too high. The tests of the method as it's run here weren't blind: the calculation, and our rules for which values count, were refined after results on those cases had been seen, though nothing was fitted to them."}, "values": {"host_band_gap_eV": 0.63, "stable_charges": [1, -1], "transition_levels": [{"charges": "+1/-1", "above_valence_band_eV": 0.12, "below_conduction_band_eV": 0.52}]}}, "DD-RSH-CAM": {"method": {"name": "DD-RSH-CAM supercell at one k-point, with the atoms relaxed from where r²SCAN+rVV10 left them after a search in PBEsol, and corrected for its size, with r²SCAN+rVV10's changes of energy in a larger supercell of 100 atoms at four k-points", "program": "Our DFT code, after the semilocal runs in VASP 6.6.1, with our own scripts for the search, the relaxations and the size correction", "known_error": "As it's run here, against 9 measured levels of interstitials (all in Si or Ge), this method was 0.23 eV off on average, or 20% of the gap (54% at worst), and mostly too high, where guessing mid-gap is 26% off. Any that it didn't find in the gap (2) count as at its edge. That missed our pass mark, since it lacked over a fifth of the levels. It gave no value for 1 more. For impurities of all sorts it missed our pass mark in Ge, since it lacked over a fifth of the levels and it often mistook the change from one guest to another: 30 levels were 23% of the gap off on average, and mostly too high. The tests of the method as it's run here weren't blind: the calculation, and our rules for which values count, were refined after results on those cases had been seen, though nothing was fitted to them."}, "values": {"host_band_gap_eV": 0.47, "stable_charges": [1, -1], "further_charges_may_be_stable": true, "transition_levels": [{"charges": "+1/-1", "above_valence_band_eV": 0.01, "below_conduction_band_eV": 0.46}]}}}, "agreement": "The functionals r²SCAN+rVV10, HSE06 and DD-RSH-CAM agree that this defect can turn positive (a donor level) or negative (an acceptor level), and that it is stable at a charge of +1 and −1. A level counts here however deep it is, and needn't dope the crystal. Further charges may be stable in r²SCAN+rVV10 and DD-RSH-CAM. The one level that can be compared is (+1/−1): r²SCAN+rVV10, HSE06 and DD-RSH-CAM put it 2%, 19% and 2% of the way up their gaps, and differ by 17% of the gap. These results aren't independent: the hybrids start from r²SCAN+rVV10's structures and spins, or from each other's, and try no other charge, and r²SCAN+rVV10 takes HSE06's band edges.", "formation_energy_from_the_elements_in_mid_gap": {"about": "The guest comes from its element at 0 K, and any atom that it replaces returns to its own, so no compound limits their chemical potentials. The Fermi level is in the middle of HSE06's gap, and each method has its own lowest charge there. The elements have r²SCAN's structures and magnetic orders in each method, but for weak moments and moves worth under 0.05 eV, and any change that r²SCAN found in a larger supercell is added in each. Unless it's noted otherwise, the r²SCAN and rev-vdW-DF2 values are VASP's, shifted by our DFT code's difference from it on single points in r²SCAN. The HSE06 value comes from the same code and supercells as its levels, with no dispersion forces. The rev-vdW-DF2 value comes from single points in VASP on r²SCAN's structures and spins, at each charge within 0.5 eV of the lowest in r²SCAN. HSE06's and rev-vdW-DF2's formation energies haven't been checked against measurements.", "r²SCAN+rVV10": {"program": "VASP, shifted towards our DFT code", "charge": -1, "energy_eV": -2.38}, "HSE06": {"program": "our DFT code", "charge": -1, "energy_eV": -2.03, "by_charge_with_fermi_level_at_valence_band_top_eV": {"+1": -1.95, "−1": -1.71}}, "rev-vdW-DF2": {"program": "VASP, shifted towards our DFT code", "charge": -1, "energy_eV": -2.29}, "agreement": {"on_the_sign": "they agree", "spread_eV": 0.35, "spread_as_percent_of_the_mean_size": 16}}, "explaining_quantities": {"about": "These are for the first supercell, and the charges that came out stable, except those whose energy is only an estimate. Each functional relaxes from the last one's structure, and stops once it's predicted to gain under 8 meV more (16 in r²SCAN, after its first step), so distances may be a few hundredths of an Å off its own minimum, or still the last one's. One k-point can split bonds that should be equal, by as much as 6% for a soft centre in a narrow gap, and so a splitting of that size doesn't show a real distortion. A guest's move off its site may be false too. Orbitals are Kohn–Sham ones at the supercell's one k-point, which misses the band edges, and count from that functional's own valence-band top with no correction for the cell's charge, so they aren't transition levels. The nearest atoms needn't all be bonded.", "host_band_edges_on_r²SCAN+rVV10's_structure_with_the_mean_potentials_aligned": {"r²SCAN+rVV10": {"valence_band_top_eV": 0.0, "conduction_band_bottom_eV": 0.44}, "HSE06": {"valence_band_top_eV": -0.16, "conduction_band_bottom_eV": 0.44}}, "host_static_permittivity_in_r²SCAN_principal_values": [27.1, 157.0, 159.9], "r²SCAN+rVV10": {"moments_and_shares": "within VASP's atomic spheres", "by_charge": {"+1": {"nearest_atoms_Å": {"Sb": [2.08, 3.36], "Te": [2.41], "Bi": [3.08]}, "largest_move_of_a_host_atom_Å": 1.01, "the_cell's_moment_μB": 0, "highest_filled_orbital": {"eV": -0.27, "percent_on_the_guest": 0}, "lowest_empty_orbital": {"eV": 0.63, "percent_on_the_guest": 1}}, "-1": {"no_atom_moved_in_this_functional": true, "nearest_atoms_Å": {"Bi": [2.47, 2.52], "Sb": [2.49], "Te": [2.89, 2.92, 2.95, 3.08]}, "largest_move_of_a_host_atom_Å": 0.26, "the_cell's_moment_μB": 0, "highest_filled_orbital": {"eV": -0.19, "percent_on_the_guest": 0}, "lowest_empty_orbital": {"eV": 0.66, "percent_on_the_guest": 0}}}}, "HSE06": {"moments_and_shares": "Hirshfeld's and Voronoi's, in our DFT code", "by_charge": {"+1": {"nearest_atoms_Å": {"Sb": [2.09, 3.37], "Te": [2.4], "Bi": [3.1]}, "largest_move_of_a_host_atom_Å": 1.05, "the_cell's_moment_μB": 0, "highest_filled_orbital": {"eV": -0.25, "percent_on_the_guest": 0}, "lowest_empty_orbital": {"eV": 0.95, "percent_on_the_guest": 1}}, "-1": {"nearest_atoms_Å": {"Bi": [2.47, 2.53], "Sb": [2.49], "Te": [2.88, 2.91, 2.95, 3.09]}, "largest_move_of_a_host_atom_Å": 0.26, "the_cell's_moment_μB": 0, "highest_filled_orbital": {"eV": -0.19, "percent_on_the_guest": 0}, "lowest_empty_orbital": {"eV": 0.93, "percent_on_the_guest": 0}}}}, "DD-RSH-CAM": {"moments_and_shares": "Hirshfeld's and Voronoi's, in our DFT code", "by_charge": {"+1": {"nearest_atoms_Å": {"Sb": [2.06, 3.37], "Te": [2.4], "Bi": [3.1]}, "largest_move_of_a_host_atom_Å": 1.03, "the_cell's_moment_μB": 0, "highest_filled_orbital": {"eV": -0.27, "percent_on_the_guest": 0}, "lowest_empty_orbital": {"eV": 0.76, "percent_on_the_guest": 1}}, "-1": {"nearest_atoms_Å": {"Bi": [2.46, 2.52], "Sb": [2.48], "Te": [2.89, 2.92, 2.95]}, "largest_move_of_a_host_atom_Å": 0.25, "the_cell's_moment_μB": 0, "highest_filled_orbital": {"eV": -0.21, "percent_on_the_guest": 0}, "lowest_empty_orbital": {"eV": 0.75, "percent_on_the_guest": 0}}}}}, "structure": {"host": {"relaxed_in": "r²SCAN+rVV10", "relaxed_by": "our DFT code", "cell": {"a": 7.526, "b": 4.339, "c": 10.692, "beta": 103.61}, "sites": [["Bi", "2m", 0.3967, 0, 0.1951], ["Sb", "2n", 0.1013, 0.5, 0.8084], ["Te", "1a", 0, 0, 0], ["Te", "1e", 0.5, 0.5, 0], ["Te", "2m", 0.2064, 0, 0.646], ["Te", "2n", 0.2771, 0.5, 0.3604]], "starting_structure": "an ordered model of a disordered alloy, made by putting other elements into a structure from the Materials Project or the Crystallography Open Database and relaxing it with the learned potential PET-OMat"}, "defect_in_r²SCAN+rVV10": {"supercell_vectors_Å": [[-7.526, 8.678, 0.004], [5.016, 4.339, 10.388], [2.51, 8.678, -10.393]], "the_16_nearest_atoms_from_the_guest_by_charge_Å": {"+1": [["Sb", -1.07, -1.55, 0.89], ["Te", 0.59, 1.51, -1.77], ["Bi", 2.88, 1.03, 0.31], ["Sb", -0.85, 3.22, 0.43], ["Te", 1.58, -1.32, 2.69], ["Te", -2.17, 0.85, 2.66], ["Te", 0.19, -3.48, -1.02], ["Te", -3.32, -1.3, -1.07], ["Te", 1.58, 3.04, 2.59], ["Te", 4.13, -1.27, -1.18], ["Te", 1.52, -1.34, -4.0], ["Bi", 2.83, -3.46, 0.58], ["Te", -2.2, 0.77, -4.04], ["Te", -3.39, 3.07, -1.16], ["Bi", -4.61, 0.91, 0.63], ["Bi", 0.33, 0.94, 4.66]], "-1": [["Bi", -1.2, -2.03, -0.74], ["Sb", 2.37, 0.0, -0.77], ["Bi", -1.23, 2.07, -0.75], ["Te", 1.41, 2.38, 0.81], ["Te", 1.44, -2.41, 0.82], ["Te", -2.8, -0.01, 0.91], ["Te", -0.05, -0.02, -3.08], ["Te", -0.01, -0.01, 3.74], ["Te", 4.93, -0.01, 0.81], ["Te", -2.56, 4.31, 0.82], ["Te", -2.57, -4.31, 0.83], ["Te", 3.69, 2.14, -2.91], ["Te", -0.05, 4.29, -2.88], ["Sb", -5.09, -0.02, -0.93], ["Te", 3.7, -2.15, -2.9], ["Te", -3.74, 2.08, -2.91]]}}}, "notes": {"on all the methods": ["Charges from +1 to −1 were calculated, in a supercell of 50 atoms whose images lie 11.5 Å apart. There, at one mean-value k-point, away from Γ, VASP relaxed 102 defect structures with PBEsol, and then, with r²SCAN+rVV10, the best at each charge that the defect held. A relaxation stops, often at its first step in the second functional, once it is predicted to gain under 4 meV more in the first or 8 meV in the second (16 after its first step), and that gain is counted. One that runs out of steps may have up to 50 meV left. The size correction (after Kumagai and Oba) uses a static permittivity of 27 to 160 by axis. Across a direct gap of only 0.47 eV that permittivity may be too large, and so the correction too small. It may also be unconverged. Of the structures in PBEsol, 72 began from random places, at charges of +1, 0 and −1, and 21 of these came to no usable end. An earlier best structure at each such charge was also relaxed further in PBEsol, towards a tolerance of 0.2 meV. Where PBEsol left other forms near the best there, the lowest few were relaxed in r²SCAN+rVV10 too. Last, three in PBEsol began from the best structure of a nearby charge. That stage, with its finds carried to nearby charges, lowered the first supercell's own state by 0.12 eV at +1 and 0.06 eV at 0. Since the first supercell's size can decide between close structures, four more of them, at charges of +1 and −1, were relaxed in r²SCAN+rVV10 in a larger one too. No clearly lower state came of that.", "Only its likeliest places and some random ones were calculated, so a lower one may have been missed.", "A guest that takes a host atom's site, and leaves that atom between the others, can count as this defect too, but the search often misses such forms. The values aren't compared with those of the two as separate defects, which may cost less.", "Only the nearest neighbours are listed, so longer bonds may be left out.", "Every value leaves out spin–orbit coupling, which in r²SCAN+rVV10 narrows the host's gap by 0.35 eV (78%).", "The host was relaxed with its symmetry kept. On a coarser k-mesh that both codes took, VASP's gap with the supercell's PAW files differs from our DFT code's in HSE06 by −0.069 eV (−11.4%), and in DD-RSH-CAM by −0.055 eV (−11.9%). The conduction-band bottom is set by our DFT code's gap, so depths below it from VASP's cells would change by as much against VASP's own.", "DD-RSH-CAM's share of exact exchange comes from the electronic permittivity in r²SCAN, and wasn't made self-consistent. Fitted to the screening in the random-phase approximation on r²SCAN's bands, its inverse range is 1.17 Å⁻¹.", "Spin–orbit coupling closes the host's gap in r²SCAN, or nearly does, and may invert its bands, so that gap's change may understate how far the edges move.", "The search can still miss a lower structure. In 91 settled defects of a random sample, twelve further random starting structures at each charge that they held lowered the least energy at some Fermi level by over 0.1 eV in 11, in r²SCAN's first supercell. The median of those falls was 0.4 eV (17% of the gap), and the largest 1.9 eV. Counting unstable charges too, 27 of 424 states fell by over 0.1 eV. This record's search had one more round than was tested there, and how often that still misses a structure wasn't measured.", "At a charge of +1 and 0, the search's last stage replaced its earlier state, for a gain of under 0.5 eV. That earlier state could still be the lower in a larger supercell or a hybrid.", "To scale any error here, 0.1 eV is 17% of this crystal's gap in HSE06. The tests and other runs of ours that the methods' notes cite mostly used earlier builds of the programs."], "on r²SCAN+rVV10": ["Aligned by the mean electrostatic potential, HSE06's valence-band top lies 0.16 eV below r²SCAN+rVV10's, and its conduction-band bottom 0.01 eV above r²SCAN+rVV10's, whose gap is 0.44 eV with the supercell's settings. Unless it is said below, a deep level stays put while those edges move, so its depth changes by that edge's shift.", "With r²SCAN+rVV10, VASP also relaxed the states that are stable or nearly so in a larger supercell, of 100 atoms whose images lie 15.1 Å apart, and corrected them likewise. That changed their energies by +0.19 eV at +1, +0.02 eV at 0 and +0.04 eV at −1. In that cell they and the perfect crystal were last relaxed with four k-points in place of one, which by itself changed their energies by up to 0.03 eV. The results include those changes, while the structures are the first cell's. Any other charge takes the change of the nearest one that was repeated. Counting from the valence-band top, the first cell alone gave (+1/−1) at 0.08 eV.", "The level (+1/−1) takes more than one electron at once, but there the charge 0 lies 0.01 eV higher by a hydrogen-like estimate, so near that a negative U isn't shown.", "At a charge of −1, it has 2 Bi at 2.47 to 2.52 Å, 1 Sb at 2.49 Å and 3 Te at 2.89 to 2.95 Å. At a charge of +1, it has 1 Sb at 2.08 Å and 1 Te at 2.41 Å, and one Te atom has moved 1.0 Å away from it, and two Te have formed a bond of 2.79 Å.", "These energies put the crystal 2 meV per atom above its competing phases of other formulas, which is within the functional's error, so it is taken as level with them, which narrows the chemical potentials' range or fixes them. From its element at 0 K, whatever else that would form, it costs 3.34 eV less.", "F₂ is taken as no richer than at 1000 K and 1 bar, and all else is at 0 K.", "The level (+1/−1) lies so near the valence-band top that the charge +1 may not be stable.", "The chemical potentials rest on energies at 0 K in r²SCAN+rVV10, by our DFT code, of the elements, the host and any competing phases, each relaxed within its symmetry and searched for lower magnetic states in small cells. Those phases were picked from lists of known and predicted crystals by earlier calculations and learned potentials' estimates, so one may have been missed. Unmeasured cells that seem to be only the host with a little of the guest weren't counted."], "on HSE06": ["Our DFT code then relaxed the perfect cell and three of the defect's structures in HSE06, on the same lattice but without dispersion forces. The perfect cell's atoms moved by up to 0.05 Å, which gained 0.05 eV, and the defect's structures were given the same moves beforehand. The valence-band top and the gap of 0.63 eV are HSE06's by our DFT code for the crystal's own cell, whose atoms were relaxed likewise, but on a k-mesh and with its symmetry kept. That widened the gap by 0.03 eV.", "At each structure's end our DFT code searched for a lower electronic state, with the net spin free. The atoms were held in that search, so it can miss a state that is lower only once they have moved. For the states that count it found none more than 0.03 eV lower.", "With r²SCAN+rVV10, VASP also relaxed the states that are stable or nearly so in a larger supercell, of 100 atoms whose images lie 15.1 Å apart, and corrected them likewise. That changed their energies by +0.19 eV at +1, +0.02 eV at 0 and +0.04 eV at −1. In that cell they and the perfect crystal were last relaxed with four k-points in place of one, which by itself changed their energies by up to 0.03 eV. HSE06 wasn't run in that cell, and its energies at those charges are given the same changes. Any other charge takes the change of the nearest one that was repeated.", "As the Fermi level rises through the gap, the defect's charge goes from +1 to −1. (+1/−1) lies 0.12 eV above the valence-band top and 0.52 eV below the conduction-band bottom. It takes more than one electron at once (negative U), and there the charge 0 lies 0.12 eV higher by a hydrogen-like estimate.", "Counting from the valence-band top, the study from r²SCAN+rVV10's energies, in HSE06's gap of 0.60 eV on r²SCAN's structure, has (+1/−1) at 0.01 eV.", "At a charge of −1, it has 2 Bi at 2.47 to 2.53 Å, 1 Sb at 2.49 Å and 3 Te at 2.88 to 2.95 Å. At a charge of +1, it has 1 Sb at 2.09 Å and 1 Te at 2.40 Å, and one Te atom has moved 1.1 Å away from it, and two Te have formed a bond of 2.77 Å.", "The defect's own relaxation in HSE06 gained 0.05 eV at +1, 0.06 eV at 0 and 0.01 eV at −1."], "on DD-RSH-CAM": ["Our DFT code then relaxed the perfect cell and three of the defect's structures in DD-RSH-CAM, on the same lattice but without dispersion forces. The perfect cell's atoms moved by up to 0.02 Å, which gained 0.00 eV, and the defect's structures were given the same moves beforehand. The valence-band top and the gap of 0.47 eV are DD-RSH-CAM's by our DFT code for the crystal's own cell, whose atoms were relaxed likewise, but on a k-mesh and with its symmetry kept. That widened the gap by 0.01 eV. DD-RSH-CAM's share of exact exchange falls from 100% at short range to 3% at long range, which is the inverse of the crystal's electronic permittivity, and is half way between at 0.4 Å.", "At each structure's end our DFT code searched for a lower electronic state, with the net spin free. The atoms were held in that search, so it can miss a state that is lower only once they have moved. For the states that count it found none more than 0.03 eV lower.", "With r²SCAN+rVV10, VASP also relaxed the states that are stable or nearly so in a larger supercell, of 100 atoms whose images lie 15.1 Å apart, and corrected them likewise. That changed their energies by +0.19 eV at +1, +0.02 eV at 0 and +0.04 eV at −1. In that cell they and the perfect crystal were last relaxed with four k-points in place of one, which by itself changed their energies by up to 0.03 eV. DD-RSH-CAM wasn't run in that cell, and its energies at those charges are given the same changes. Any other charge takes the change of the nearest one that was repeated.", "As the Fermi level rises through the gap, the defect's charge goes from +1 to −1. (+1/−1) lies 0.01 eV above the valence-band top and 0.46 eV below the conduction-band bottom. It takes more than one electron at once, but there the charge 0 lies 0.01 eV higher by a hydrogen-like estimate, so near that a negative U isn't shown.", "Counting from the valence-band top, the study from r²SCAN+rVV10's energies, in HSE06's gap of 0.6 eV, has (+1/−1) at 0.01 eV. That puts (+1/−1) 0.60 eV below HSE06's conduction-band bottom.", "At a charge of −1, it has 2 Bi at 2.46 to 2.52 Å, 1 Sb at 2.48 Å and 3 Te at 2.89 to 2.95 Å. At a charge of +1, it has 1 Sb at 2.06 Å and 1 Te at 2.40 Å, and one Te atom has moved 1.0 Å away from it, and two Te have formed a bond of 2.77 Å.", "The defect's own relaxation in DD-RSH-CAM gained 0.03 eV at +1, 0.05 eV at 0 and 0.01 eV at −1.", "The level (+1/−1) lies so near the valence-band top that the charge +1 may not be stable."]}, "run_times": ["HSE06 single point, with a search for lower states, in our DFT code (50 atoms): 761 s on 8 vCPUs (AMD EPYC).", "HSE06 relaxation, with a search for lower states, in our DFT code, 4 runs (50 to 51 atoms): 468 to 2,088 s each on 8 vCPUs (AMD EPYC, Intel Xeon).", "HSE06 band edges of the host in our DFT code, 2 runs (10 atoms): 32 to 43 s each on 16 vCPUs (Intel Xeon).", "HSE06 relaxation of the host's own cell in our DFT code (10 atoms): 47 s on 8 vCPUs (AMD EPYC).", "DD-RSH-CAM single point, with a search for lower states, in our DFT code (50 atoms): 607 s on 8 vCPUs (AMD EPYC).", "DD-RSH-CAM relaxation, with a search for lower states, in our DFT code, 4 runs (50 to 51 atoms): 447 to 3,440 s each on 8 vCPUs (AMD EPYC, Intel Xeon).", "DD-RSH-CAM band edges of the host in our DFT code, 2 runs (10 atoms): 37 to 41 s each on 16 vCPUs (Intel Xeon).", "DD-RSH-CAM relaxation of the host's own cell in our DFT code (10 atoms): 58 s on 8 vCPUs (AMD EPYC).", "HSE06 single point of a reference in our DFT code (2 atoms): 5 s on 8 vCPUs (AMD EPYC).", "r²SCAN+rVV10 single point, with a search for lower states, in our DFT code, 3 runs (50 to 51 atoms): 97 to 291 s each on 8 vCPUs (AMD EPYC, Intel Xeon).", "r²SCAN+rVV10 single point of a reference in our DFT code (2 atoms): 4 s on 8 vCPUs (AMD EPYC)."]}